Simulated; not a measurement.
{"formula": "K2NpS3", "space_group": "C2/m", "property": "refractive index and optical absorption", "method": {"name": "r²SCAN+rVV10 by independent particles, moved to HSE06's gap, without excitons, local fields, phonons or spin–orbit coupling", "program": "dft", "known_error": "We have no test on magnets, and in our tests on 54 other crystals with direct gaps over 1.2 eV, it missed the refractive index measured below the gap by 3% on average."}, "notes": ["Spin–orbit coupling, which is left out, splits a partly filled f shell, and may change the gap and this spectrum markedly.", "The onsets share the error of HSE06's gap. We have no test on such magnets, and in our tests on four magnetic dioxides of actinides HSE06 missed the measured gap by 0.3 eV on average.", "The remaining notes are on the crystal's structure and ground state.", "A partly filled 5f shell has several states in r²SCAN, and a calculation can end in one that is up to 0.1 eV per atom above the lowest, with another gap and another ranking of the magnetic orders.", "The ground state's moments on neptunium are the spins alone, without the orbital moments that spin–orbit coupling brings. The real moments on neptunium, and their order, may be quite different, or they may vanish.", "r²SCAN puts the filled 5f levels of neptunium too high and the empty ones too low, so the real gap may be much wider than r²SCAN's.", "With spin–orbit coupling a gap in r²SCAN+rVV10 is usually too narrow, so it needn't be nearer the real one than the gap without.", "r²SCAN+rVV10 can choose the wrong magnetic order, or give one to a crystal that really has none."], "caution": "Some of these results are doubtful; see the notes after them.", "structure": {"cell": {"a": 7.228, "b": 12.499, "c": 7.63, "beta": 108.57}, "sites": [["K", "2a", 0, 0, 0], ["K", "2d", 0, 0.5, 0.5], ["K", "4g", 0, 0.3461, 0], ["Np", "4h", 0, 0.1678, 0.5], ["S", "4i", 0.1972, 0, 0.7051], ["S", "8j", 0.242, 0.1871, 0.2909]], "relaxed_in": "r²SCAN+rVV10", "starting_structure": "a calculated one from the Alexandria database"}, "values": {"refractive_index_at_long_wavelengths": 2.13, "electronic_permittivity": 4.53, "refractive_index_at_589_nm": 2.26, "refractive_index_at_589_nm_by_polarisation": {"perpendicular to the ab plane": 2.11, "along b": 2.29, "along a": 2.37}, "birefringence_at_long_wavelengths": 0.156, "birefringence_at_589_nm": 0.256, "abbe_number": null, "onset_of_direct_absorption_at_1_per_μm_eV": 2.63, "onset_above_band_gap_eV": 0.02, "onset_of_direct_absorption_at_10_per_μm_eV": 2.68, "direct_absorption_at_589_nm_per_μm": 0, "efficiency_of_an_ideal_solar_cell_0.5_μm_thick_by_direct_absorption_percent": 9.9}, "ground_state": {"method": "r²SCAN+rVV10", "program": "dft", "energy_above_hull_meV_per_atom": 0, "magnetic_order": "antiferromagnetic"}, "notes_on_the_results": {"notes": ["Every transition is moved up by 1.39 eV, which makes the least direct gap 2.63 eV, as in HSE06. That is also its band gap, to within 0.02 eV.", "The transition across r²SCAN+rVV10's least direct gap is forbidden or nearly so: its Kane energy 2|p|²/m is under 0.01 eV. No transition at that point up to 3.0 eV higher has a mean Kane energy of 1 eV. But absorption is strong just above that gap, so the transition across the least direct gap doesn't describe the edge.", "The polarisations' onsets lie close together: their spread, from where one reaches 1 per μm to where all do, is 0.06 eV.", "Up to 10 eV, the mean ε₂, smoothed by 0.1 eV, has 5 peaks, of which the lowest in energy and the most prominent are 1.1 at 2.8 eV, 4.7 at 5.8 eV, 4.5 at 6.8 eV and 5.0 at 9.3 eV.", "The mean index rises by 0.2000 from 656 to 486 nm, for an Abbe number of 6.3, which doesn't count, since the crystal absorbs at or near those wavelengths.", "Sunlight (AM1.5G) offers 4.9 mA/cm² above the band gap of 2.61 eV, of which a film 500 nm thick on a mirror, with no reflection at its front, absorbs 4.6. With only the radiative loss of a perfect absorber with that gap, a film's efficiency would be 9.9%. That is as uncertain as the absorption near the edge.", "The shift exceeds the gap that it corrects, so the strength of the absorption near the edge is uncertain. Where that absorption is strong, the index is uncertain too, even at long wavelengths. In a magnet one shift for all transitions is crude, and those within an ion's own shell, which colour many such crystals, are missing. With Np, spin–orbit coupling could lower the edge by anything from almost nothing to about 1.2 eV, and no value from this spectrum is corrected for that. If p, d or f levels of Np form a band edge, spin–orbit coupling mixes them, which can brighten a weak or forbidden transition, though not one that parity forbids. r²SCAN+rVV10 misplaces the f levels of Np, so the transitions from or to them are unreliable."]}, "run_times": {"this_property": ["HSE06 single point with band energies, 2 runs (24 atoms, 12 k-points, bands at 8 k-points, spin-polarised): 8.4 to 15 min each on 32 vCPUs (AMD EPYC).", "PBEsol+U single point, 2 runs (24 atoms, 4 k-points, spin-polarised): 13 to 28 s each on 4 vCPUs (AMD EPYC).", "PBEsol+U search for the lowest filling of the orbitals (24 atoms, 4 k-points, spin-polarised, light settings): 3.8 min on 4 vCPUs (AMD EPYC).", "r²SCAN+rVV10 single point with independent-particle optics, 2 runs (24 atoms, 60 k-points, spin-polarised): 2.7 min (1 k-point for the optics, 85 empty bands) and 38 min (165 empty bands, k·p interpolation between the k-points) on 16 vCPUs (AMD EPYC).", "Together these used 23 vCPU-hours."]}}